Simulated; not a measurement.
{"formula": "Mn(OH)2", "space_group": "P-3m1", "property": "magnetic ordering temperature, exchange couplings and magnons", "method": {"name": "r²SCAN+U+rVV10 (U = 1.7 eV on Mn) fit to collinear orders' energies, with a classical Monte Carlo", "program": "The DFT code and UppASD 6.0.2", "known_error": "On oxides and fluorides with a U it was mostly too low, and came within a quarter of the measured ordering temperature for 7 of 9 in our first test but only 1 of 11 in a second, where it gave 0.1 to 2 times the measured one, and it was far too high for a ferromagnetic iodide."}, "notes": ["These values belong to the calculated collinear order, which may well not be the real one, and another order would have others.", "The couplings are from the energies of collinear orders, with the relaxed crystal held. 20 runs were made, in cells of up to 20 atoms. The k-meshes have 48 to 144 points.", "The model leaves out anisotropy, which can hold a collinear order against a small gain.", "The Curie–Weiss temperature is much rougher than an ordering temperature, and can have the wrong sign where couplings compete.", "A coupling's neighbours are the number of such pairs that an atom of its first site has, on average.", "With the same couplings, quantum spins S would have mean-field and Curie–Weiss temperatures (S + 1)/S times as large as these classical ones.", "With a U the couplings and magnons may still be too strong. Classical spins order too low, which can hide that in the temperature.", "The remaining notes are on the crystal's structure and ground state.", "In our tests on oxides of divalent Mn or Ni, the gap in r²SCAN with a U was mostly too narrow, by up to 1.8 eV.", "r²SCAN+U+rVV10 can choose the wrong magnetic order, or give one to a crystal that really has none."], "caution": "Some of these results are doubtful; see the notes after them.", "values": {"neel_temperature_K": null, "mean_field_temperature_K": null, "curie_weiss_temperature_K": -16, "model_keeps_the_order": false, "magnon_bandwidth_meV": null, "mean_spins_with_what_they_induce_μB": {"Mn": 5.0}, "chief_couplings": [{"pair": "Mn–Mn", "distance_Å": 3.32, "neighbours": 6, "spins": "67% opposed", "J_meV": -0.46}, {"pair": "Mn–Mn", "distance_Å": 4.59, "neighbours": 2, "spins": "opposed", "J_meV": -0.04}, {"pair": "Mn–Mn", "distance_Å": 5.66, "neighbours": 12, "spins": "33% opposed", "J_meV": 0.03}, {"pair": "Mn–Mn", "distance_Å": 5.74, "neighbours": 6, "spins": "33% opposed", "J_meV": 0.07}, {"pair": "Mn–Mn", "distance_Å": 6.63, "neighbours": 6, "spins": "67% opposed", "J_meV": -0.19}, {"pair": "Mn–Mn", "distance_Å": 7.35, "neighbours": 6, "spins": "67% opposed", "J_meV": -0.13}]}, "measured": ["Measured: Curie-Weiss temperature -56 K.", "Measured: Curie-Weiss temperature -28 K (trigonal)."], "structure": {"cell": {"a": 3.316, "c": 4.593}, "sites": [["Mn", "1a", 0, 0, 0], ["O", "2d", "1/3", "2/3", 0.2344], ["H", "2d", "1/3", "2/3", 0.4444]], "relaxed_in": "r²SCAN+U+rVV10 (U = 1.7 eV on Mn)", "starting_structure": "a calculated one from the Materials Project"}, "ground_state": {"method": "r²SCAN+U+rVV10", "program": "dft", "energy_above_hull_meV_per_atom": 0, "magnetic_order": "antiferromagnetic"}, "notes_on_the_results": {"notes": ["They are fitted to E = −Σ J e·e over pairs of unit vectors, so a positive J favours parallel spins. There are 7 couplings, out to 7.4 Å, which take in those of longer bonds. Of the couplings, 1 is too small to tell from none, and taken as none. The fit misses the energies by 0.01 meV per spin, where those energies span 3.0 meV per spin.", "All of one atom's couplings add up to: Mn +1.89 meV. In such a sum each counts as positive where it favours this order. In the model, parallel spins lie 3.0 meV per spin above this order, with the structure held.", "Cooled in UppASD, the model ends in a spiral or canted state, 0.75 meV per spin below this order. That gain is 44.3% of the cooled state's energy. In that state the Mn–Mn pairs at 3.32 Å that are parallel in this order have a mean cosine of −0.50, and the Mn–Mn pairs at 3.32 Å that are opposed in this order have a mean cosine of −0.50.", "In a classical Monte Carlo (UppASD) the cooled state orders at 10 K, against 13 K in mean field. Since that state isn't the collinear order that was calculated, neither of its temperatures is given as a value."]}, "run_times": {"this_property": ["r²SCAN+U+rVV10 single point, 10 runs (20 atoms, spin-polarised): from 5 s (54 k-points) to 8 s (60 k-points) on 16 vCPUs (AMD EPYC), summing to 63 s.", "r²SCAN+U+rVV10 single point, 10 runs (spin-polarised): from 7 s (10 atoms, 144 k-points) to 17 s (20 atoms, 48 k-points) on 4 vCPUs (AMD EPYC), summing to 1.7 min.", "UppASD, classical Heisenberg Monte Carlo temperature scan with the model's ground state (4 spins and 76 couplings per cell, supercells of some thousands of spins): 37 s on 16 vCPUs (AMD EPYC).", "Together these used 33 vCPU-minutes."]}}